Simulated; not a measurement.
{"material": "amorphous Al₀.₆Ga₀.₄O₁.₅ on SiGe₃", "family": "amorphous insulators on silicon, germanium and other cubic channels", "design": {"channel": "SiGe3", "host": "Al", "guest": "Ga", "share": 0.4, "nitrogen": 0}, "what": "one periodic stack of amorphous Al₀.₆Ga₀.₄O₁.₅ and SiGe₃(001), with two interfaces", "formula": "Al36Ga24Ge64O106Si24", "method": "A stack is periodic, with two abrupt interfaces on SiGe₃(001), and has no native oxide, interlayer, hydrogen or fixed charge. The insulator has just enough extra anions to take the electrons of the faces' cut bonds. The channel is an unstrained, ordered cell of eight atoms, and not a random alloy. The insulator was melted and quenched between the faces by the learned potential PET-MAD, with every mass set to 25 u, under restraints that keep the channel whole, its back bonds free of anions, the anions apart and the film unpolarised. Then r²SCAN relaxed it for up to about eight steps at one k-point, with the channel's inner planes held, and lined up the two sides by the potentials at their atoms. The insulator's edges are medians over 6 cells of the glass alone, which PET-MAD quenched and r²SCAN relaxed. They are from PBE0 with 1/ε∞ of exact exchange, in one snapshot of PET-MAD's zero-point and 300 K vibrations. The channel's edges are HSE06's at r²SCAN's lattice, with the valence edge raised as spin–orbit coupling raises r²SCAN's. The code is our DFT code, but for the channel's lattice and spin–orbit shift and the glass's ε∞, which are VASP's.", "check_against_measurements": {"summary": "This method failed its check, against internal photoemission from one group on 12 channels and photoemission from seven groups on silicon. Between channels, a change in the insulator's conduction edge over the channel's valence edge was 0.68 eV off (root mean square), where 0.5 was allowed and predicting no change gives 0.70. A change of insulator was 0.69 eV off for electrons, against 0.64, and 0.87 for holes, against 0.92. Without silica, both were about twice as far off as predicting no change. Against internal photoemission, the conduction edges of insulators other than silica lay 0.5 eV too low on silicon, on average, and 0.5 eV too high on germanium. Barriers for holes were 0.7 eV too high on average, and Al₂O₃'s and HfO₂'s on silicon 0.9 to 2.3 eV too high. Nine of the alloy channels weren't compared, SiGe among them. The channel's gap, which the barrier for electrons subtracts, is unchecked, as are the density, the permittivity and the bonds.", "properties": {}}, "caveats": ["The potential feels no long-range field, and it sets where the ions near the interface end up, and so the interface's dipole. Melting eight pairs again in r²SCAN moved their mean barriers by up to 0.7 eV, and the standard errors leave that out.", "A stack has a gap if r²SCAN gives it over 0.3 eV at its one k-point. The others are averaged in, and the mean is unsound if they are the majority.", "By our own rule, a cell is partly crystallised if its cations' strongest Bragg peak is over half a perfect crystal's. Glassy ones have 0.15 to 0.4 of it, and some lie between.", "The hybrid's gaps of these glasses can miss those of real films by about 2 eV either way. Silica's is 9.9 eV against a measured 8.9 (Afanas'ev and Stesmans, 2000)."], "this_stack": {"electron_barrier_ev": 1.245, "hole_barrier_ev": 4.02, "r2scan_gap_at_one_k_point_ev": 1.091}, "mean_of_all_stacks": {"electron_barrier_ev": 1.166, "hole_barrier_ev": 4.102, "percent_with_a_gap": 90.0}, "partly_crystallised": false, "strongest_bragg_peak_of_the_cations": 0.217, "mean_atom_of_the_channel_faces": {"bonds_to_insulator_anions": 2.125, "bonds_to_insulator_cations": 0.062, "bonds_along_the_face": 0.0, "share_with_under_four_bonds": 0.0}, "largest_force_left_ev_angstrom": 0.177, "quench_ps": 13.8, "structure_from_learned_potential": {"lattice_angstrom": [[11.229, 0.0, 0.0], [0.0, 11.229, 0.0], [0.0, 0.0, 32.853]], "sites_fractional": [["Ge", 0.005, 0.9792, 0.4327], ["Ge", 0.2454, 0.2501, 0.4331], ["Ge", 0.035, 0.5152, 0.4171], ["Ge", 0.2667, 0.7718, 0.4205], ["Ge", 0.5145, 0.9799, 0.426], ["Ge", 0.7393, 0.263, 0.4271], ["Ge", 0.5002, 0.4801, 0.4287], ["Ge", 0.7928, 0.7582, 0.4263], ["Ge", 0.3851, 0.1275, 0.3897], ["Ge", 0.3838, 0.6205, 0.3859], ["Ge", 0.8837, 0.1281, 0.3916], ["Ge", 0.883, 0.6222, 0.379], ["Si", 0.1433, 0.3691, 0.3812], ["Si", 0.1325, 0.8878, 0.3814], ["Si", 0.6272, 0.3803, 0.3803], ["Si", 0.6474, 0.8698, 0.384], ["Si", 0.2571, 0.0103, 0.343], ["Si", 0.257, 0.5024, 0.342], ["Si", 0.7585, 0.0056, 0.3443], ["Si", 0.7508, 0.5014, 0.3406], ["Ge", 0.0036, 0.2493, 0.3439], ["Ge", 0.0087, 0.7571, 0.3407], ["Ge", 0.5013, 0.2506, 0.3425], ["Ge", 0.5084, 0.7512, 0.3437], ["Ge", 0.1264, 0.1236, 0.2991], ["Ge", 0.3736, 0.3764, 0.2991], ["Ge", 0.1264, 0.6236, 0.2991], ["Ge", 0.3736, 0.8764, 0.2991], ["Ge", 0.6264, 0.1236, 0.2991], ["Ge", 0.8736, 0.3764, 0.2991], ["Ge", 0.6264, 0.6236, 0.2991], ["Ge", 0.8736, 0.8764, 0.2991], ["Ge", 0.0014, 0.9986, 0.2554], ["Ge", 0.2486, 0.2514, 0.2554], ["Ge", 0.0014, 0.4986, 0.2554], ["Ge", 0.2486, 0.7514, 0.2554], ["Ge", 0.5014, 0.9986, 0.2554], ["Ge", 0.7486, 0.2514, 0.2554], ["Ge", 0.5014, 0.4986, 0.2554], ["Ge", 0.7486, 0.7514, 0.2554], ["Ge", 0.3736, 0.1236, 0.2127], ["Ge", 0.3736, 0.6236, 0.2127], ["Ge", 0.8736, 0.1236, 0.2127], ["Ge", 0.8736, 0.6236, 0.2127], ["Si", 0.1264, 0.3764, 0.2127], ["Si", 0.1264, 0.8764, 0.2127], ["Si", 0.6264, 0.3764, 0.2127], ["Si", 0.6264, 0.8764, 0.2127], ["Si", 0.2486, 0.9986, 0.1709], ["Si", 0.2486, 0.4986, 0.1709], ["Si", 0.7486, 0.9986, 0.1709], ["Si", 0.7486, 0.4986, 0.1709], ["Ge", 0.0014, 0.2514, 0.1709], ["Ge", 0.0014, 0.7514, 0.1709], ["Ge", 0.5014, 0.2514, 0.1709], ["Ge", 0.5014, 0.7514, 0.1709], ["Ge", 0.1264, 0.1236, 0.1282], ["Ge", 0.3736, 0.3764, 0.1282], ["Ge", 0.1264, 0.6236, 0.1282], ["Ge", 0.3736, 0.8764, 0.1282], ["Ge", 0.6264, 0.1236, 0.1282], ["Ge", 0.8736, 0.3764, 0.1282], ["Ge", 0.6264, 0.6236, 0.1282], ["Ge", 0.8736, 0.8764, 0.1282], ["Ge", 0.9953, 0.0048, 0.084], ["Ge", 0.2488, 0.2571, 0.0829], ["Ge", 0.0043, 0.4994, 0.083], ["Ge", 0.2504, 0.7513, 0.0816], ["Ge", 0.5006, 0.9983, 0.0831], ["Ge", 0.7399, 0.2601, 0.0842], ["Ge", 0.4862, 0.5105, 0.0853], ["Ge", 0.7445, 0.757, 0.0866], ["Ge", 0.3785, 0.1289, 0.0409], ["Ge", 0.3555, 0.6103, 0.0351], ["Ge", 0.861, 0.1316, 0.042], ["Ge", 0.8639, 0.6264, 0.0453], ["Si", 0.1398, 0.3942, 0.0378], ["Si", 0.1313, 0.891, 0.0416], ["Si", 0.612, 0.3908, 0.045], ["Si", 0.6241, 0.8706, 0.0414], ["Si", 0.2253, 0.0442, 0.0001], ["Si", 0.2709, 0.4529, 0.9745], ["Si", 0.7556, 0.987, 0.0016], ["Si", 0.7184, 0.526, 0.0054], ["Ge", 0.0111, 0.2477, 0.0043], ["Ge", 0.9799, 0.7738, 0.0067], ["Ge", 0.4932, 0.2718, 0.9976], ["Ge", 0.5126, 0.7263, 0.9979], ["O", 0.4546, 0.4988, 0.5486], ["O", 0.6701, 0.1425, 0.8799], ["O", 0.5866, 0.0959, 0.6727], ["O", 0.0518, 0.1612, 0.6851], ["O", 0.33, 0.0202, 0.6869], ["O", 0.4358, 0.1716, 0.7409], ["Al", 0.4623, 0.6049, 0.7265], ["Ga", 0.9804, 0.2303, 0.8311], ["Al", 0.418, 0.6764, 0.8185], ["Al", 0.1237, 0.3039, 0.6704], ["O", 0.2825, 0.2588, 0.6571], ["O", 0.0556, 0.7529, 0.7815], ["O", 0.8418, 0.9346, 0.8971], ["Al", 0.4464, 0.3869, 0.5864], ["Al", 0.4718, 0.0576, 0.7092], ["O", 0.1018, 0.2996, 0.803], ["Al", 0.1034, 0.9281, 0.7737], ["O", 0.1667, 0.7064, 0.6411], ["Ga", 0.8615, 0.3981, 0.9314], ["Al", 0.6188, 0.2487, 0.657], ["Al", 0.3778, 0.8252, 0.7313], ["Ga", 0.3533, 0.4017, 0.5064], ["Ga", 0.1501, 0.6346, 0.4828], ["O", 0.7167, 0.5115, 0.8254], ["Ga", 0.7998, 0.8946, 0.7789], ["O", 0.5629, 0.288, 0.6051], ["O", 0.9851, 0.758, 0.9489], ["Al", 0.9007, 0.9012, 0.7036], ["O", 0.5653, 0.904, 0.884], ["O", 0.2407, 0.4489, 0.8599], ["O", 0.0674, 0.8991, 0.6967], ["O", 0.9775, 0.6588, 0.593], ["O", 0.9, 0.5342, 0.9], ["Al", 0.2043, 0.2291, 0.7672], ["O", 0.8526, 0.8986, 0.5438], ["Al", 0.2414, 0.5591, 0.6299], ["Ga", 0.2935, 0.5787, 0.8951], ["O", 0.1187, 0.1368, 0.9864], ["O", 0.3732, 0.4642, 0.6275], ["Ga", 0.8376, 0.3162, 0.5212], ["O", 0.5063, 0.918, 0.7325], ["O", 0.5328, 0.344, 0.6836], ["Al", 0.3872, 0.3755, 0.6745], ["O", 0.1624, 0.4669, 0.666], ["Ga", 0.3769, 0.1328, 0.5472], ["O", 0.8341, 0.2992, 0.8199], ["Ga", 0.3153, 0.1039, 0.6367], ["O", 0.6345, 0.6237, 0.9828], ["O", 0.3553, 0.2992, 0.5523], ["O", 0.9329, 0.7374, 0.6786], ["O", 0.3291, 0.2542, 0.8056], ["O", 0.5514, 0.9656, 0.4796], ["Al", 0.0769, 0.3636, 0.5046], ["Al", 0.4399, 0.8173, 0.9029], ["Ga", 0.9566, 0.564, 0.5456], ["O", 0.0395, 0.4873, 0.471], ["O", 0.9434, 0.9482, 0.7585], ["O", 0.2444, 0.6287, 0.5792], ["O", 0.1602, 0.4216, 0.944], ["O", 0.2255, 0.1957, 0.8925], ["Al", 0.203, 0.6935, 0.7707], ["Al", 0.9427, 0.9081, 0.9368], ["O", 0.325, 0.0289, 0.5041], ["O", 0.4091, 0.3704, 0.4534], ["O", 0.4909, 0.3422, 0.8719], ["O", 0.2617, 0.7196, 0.8222], ["O", 0.0351, 0.6937, 0.5184], ["O", 0.4197, 0.7661, 0.5328], ["O", 0.7435, 0.3683, 0.893], ["O", 0.9792, 0.774, 0.8604], ["O", 0.3998, 0.8677, 0.4364], ["Ga", 0.5593, 0.9304, 0.8263], ["Ga", 0.9896, 0.8536, 0.5227], ["O", 0.4182, 0.6772, 0.8758], ["O", 0.9707, 0.2543, 0.5005], ["Al", 0.4639, 0.1752, 0.7916], ["O", 0.5992, 0.2565, 0.8051], ["O", 0.129, 0.6431, 0.4259], ["O", 0.113, 0.9342, 0.8305], ["O", 0.1617, 0.1143, 0.5489], ["Ga", 0.385, 0.8735, 0.4951], ["O", 0.16, 0.0795, 0.7555], ["O", 0.9899, 0.3048, 0.6358], ["Ga", 0.658, 0.6456, 0.7937], ["O", 0.7578, 0.1276, 0.5266], ["O", 0.8957, 0.864, 0.4457], ["Al", 0.1229, 0.7319, 0.5894], ["Al", 0.7274, 0.5261, 0.4836], ["O", 0.8469, 0.016, 0.6697], ["Al", 0.8472, 0.3578, 0.6212], ["O", 0.4549, 0.0446, 0.8189], ["Al", 0.1197, 0.4542, 0.8193], ["O", 0.2168, 0.3093, 0.4853], ["O", 0.3394, 0.5528, 0.9473], ["O", 0.4461, 0.7302, 0.6928], ["O", 0.5687, 0.2532, 0.9515], ["Al", 0.1875, 0.8086, 0.8571], ["O", 0.811, 0.5035, 0.6326], ["O", 0.0616, 0.4433, 0.5496], ["O", 0.7816, 0.3014, 0.574], ["O", 0.0024, 0.3384, 0.8739], ["O", 0.8026, 0.441, 0.9792], ["Ga", 0.002, 0.6593, 0.9032], ["O", 0.6921, 0.0235, 0.96], ["O", 0.2821, 0.5543, 0.5015], ["O", 0.7778, 0.2456, 0.6525], ["Al", 0.8463, 0.4437, 0.8506], ["Ga", 0.6109, 0.7986, 0.7037], ["O", 0.2852, 0.0032, 0.9581], ["O", 0.6151, 0.6451, 0.7379], ["O", 0.7079, 0.9986, 0.8098], ["O", 0.9175, 0.0846, 0.8381], ["Ga", 0.8886, 0.6353, 0.6392], ["O", 0.1543, 0.1224, 0.4466], ["O", 0.1775, 0.3305, 0.7258], ["O", 0.703, 0.0617, 0.599], ["O", 0.9474, 0.081, 0.5978], ["Al", 0.8275, 0.0343, 0.5655], ["O", 0.1862, 0.5255, 0.7779], ["Al", 0.3639, 0.6272, 0.5419], ["O", 0.1689, 0.0334, 0.6331], ["Ga", 0.104, 0.2958, 0.9158], ["O", 0.8823, 0.9125, 0.9869], ["Al", 0.6129, 0.278, 0.9026], ["O", 0.4121, 0.0734, 0.5962], ["O", 0.0976, 0.8753, 0.5693], ["O", 0.7812, 0.663, 0.4677], ["O", 0.2358, 0.7817, 0.4743], ["O", 0.3554, 0.339, 0.9814], ["O", 0.5503, 0.771, 0.8125], ["O", 0.6576, 0.8487, 0.6539], ["Ga", 0.7345, 0.164, 0.8271], ["Al", 0.2037, 0.4913, 0.723], ["Al", 0.9506, 0.6903, 0.8134], ["O", 0.759, 0.3645, 0.4702], ["Al", 0.1698, 0.0726, 0.4981], ["O", 0.1673, 0.6492, 0.7182], ["O", 0.5778, 0.5365, 0.4703], ["O", 0.3005, 0.8925, 0.8854], ["Ga", 0.5782, 0.4125, 0.8255], ["Al", 0.6951, 0.9964, 0.649], ["O", 0.4697, 0.7975, 0.9535], ["Ga", 0.2247, 0.0268, 0.9079], ["Al", 0.0956, 0.0293, 0.587], ["Ga", 0.1588, 0.0386, 0.696], ["O", 0.0608, 0.9768, 0.9085], ["O", 0.1622, 0.6803, 0.8933], ["Ga", 0.3272, 0.3031, 0.8593], ["O", 0.4983, 0.5406, 0.8051], ["O", 0.237, 0.8558, 0.7522], ["O", 0.3777, 0.6875, 0.763], ["O", 0.803, 0.737, 0.801], ["Ga", 0.6877, 0.9954, 0.9058], ["O", 0.0558, 0.9649, 0.4864], ["O", 0.7571, 0.8593, 0.7268], ["O", 0.6448, 0.152, 0.4471], ["O", 0.5413, 0.1653, 0.5325], ["Al", 0.9761, 0.9529, 0.8604], ["Al", 0.9246, 0.1511, 0.6503], ["O", 0.9663, 0.2765, 0.9501], ["Al", 0.6522, 0.1948, 0.5717], ["O", 0.9743, 0.5329, 0.8243], ["Al", 0.0933, 0.7463, 0.686], ["Al", 0.6296, 0.0937, 0.4961], ["O", 0.817, 0.4978, 0.5273], ["O", 0.3635, 0.4883, 0.7127]]}, "structure_after_r2scan": {"lattice_angstrom": [[11.229, 0.0, 0.0], [0.0, 11.229, 0.0], [0.0, 0.0, 32.853]], "sites_fractional": [["Ge", 0.9955, 0.9703, 0.4317], ["Ge", 0.237, 0.2437, 0.4318], ["Ge", 0.0267, 0.5089, 0.4162], ["Ge", 0.2556, 0.7642, 0.42], ["Ge", 0.5028, 0.9715, 0.4249], ["Ge", 0.7293, 0.2538, 0.4258], ["Ge", 0.491, 0.4722, 0.4283], ["Ge", 0.7851, 0.7495, 0.4264], ["Ge", 0.3794, 0.1234, 0.3901], ["Ge", 0.3774, 0.6165, 0.3867], ["Ge", 0.8783, 0.1233, 0.3922], ["Ge", 0.8767, 0.6179, 0.3787], ["Si", 0.1378, 0.3656, 0.3809], ["Si", 0.1264, 0.8833, 0.3811], ["Si", 0.6214, 0.3762, 0.3802], ["Si", 0.6418, 0.8664, 0.3848], ["Si", 0.2529, 0.0069, 0.3427], ["Si", 0.2539, 0.4992, 0.3416], ["Si", 0.7545, 0.0015, 0.3442], ["Si", 0.7463, 0.4973, 0.34], ["Ge", 0.9994, 0.245, 0.3435], ["Ge", 0.0046, 0.7529, 0.3402], ["Ge", 0.4968, 0.2461, 0.342], ["Ge", 0.5049, 0.7469, 0.3437], ["Ge", 0.1264, 0.1236, 0.2991], ["Ge", 0.3736, 0.3764, 0.2991], ["Ge", 0.1264, 0.6236, 0.2991], ["Ge", 0.3736, 0.8764, 0.2991], ["Ge", 0.6264, 0.1236, 0.2991], ["Ge", 0.8736, 0.3764, 0.2991], ["Ge", 0.6264, 0.6236, 0.2991], ["Ge", 0.8736, 0.8764, 0.2991], ["Ge", 0.0014, 0.9986, 0.2554], ["Ge", 0.2486, 0.2514, 0.2554], ["Ge", 0.0014, 0.4986, 0.2554], ["Ge", 0.2486, 0.7514, 0.2554], ["Ge", 0.5014, 0.9986, 0.2554], ["Ge", 0.7486, 0.2514, 0.2554], ["Ge", 0.5014, 0.4986, 0.2554], ["Ge", 0.7486, 0.7514, 0.2554], ["Ge", 0.3736, 0.1236, 0.2127], ["Ge", 0.3736, 0.6236, 0.2127], ["Ge", 0.8736, 0.1236, 0.2127], ["Ge", 0.8736, 0.6236, 0.2127], ["Si", 0.1264, 0.3764, 0.2127], ["Si", 0.1264, 0.8764, 0.2127], ["Si", 0.6264, 0.3764, 0.2127], ["Si", 0.6264, 0.8764, 0.2127], ["Si", 0.2486, 0.9986, 0.1709], ["Si", 0.2486, 0.4986, 0.1709], ["Si", 0.7486, 0.9986, 0.1709], ["Si", 0.7486, 0.4986, 0.1709], ["Ge", 0.0014, 0.2514, 0.1709], ["Ge", 0.0014, 0.7514, 0.1709], ["Ge", 0.5014, 0.2514, 0.1709], ["Ge", 0.5014, 0.7514, 0.1709], ["Ge", 0.1264, 0.1236, 0.1282], ["Ge", 0.3736, 0.3764, 0.1282], ["Ge", 0.1264, 0.6236, 0.1282], ["Ge", 0.3736, 0.8764, 0.1282], ["Ge", 0.6264, 0.1236, 0.1282], ["Ge", 0.8736, 0.3764, 0.1282], ["Ge", 0.6264, 0.6236, 0.1282], ["Ge", 0.8736, 0.8764, 0.1282], ["Ge", 0.9934, 0.0023, 0.0836], ["Ge", 0.2477, 0.2564, 0.0825], ["Ge", 0.0043, 0.5002, 0.0823], ["Ge", 0.2505, 0.752, 0.0828], ["Ge", 0.4964, 0.0008, 0.0826], ["Ge", 0.7413, 0.2575, 0.0856], ["Ge", 0.4867, 0.5098, 0.0856], ["Ge", 0.7434, 0.7564, 0.0867], ["Ge", 0.3687, 0.1273, 0.038], ["Ge", 0.3437, 0.6029, 0.0377], ["Ge", 0.8509, 0.1235, 0.042], ["Ge", 0.8573, 0.6198, 0.0448], ["Si", 0.1341, 0.3863, 0.0357], ["Si", 0.1257, 0.8825, 0.0407], ["Si", 0.612, 0.3831, 0.047], ["Si", 0.6136, 0.8634, 0.0418], ["Si", 0.2135, 0.0337, 0.9987], ["Si", 0.2526, 0.4269, 0.9745], ["Si", 0.7439, 0.9773, 0.0028], ["Si", 0.7107, 0.5178, 0.0057], ["Ge", 0.0015, 0.2369, 0.0057], ["Ge", 0.9702, 0.7649, 0.0062], ["Ge", 0.4885, 0.2761, 0.999], ["Ge", 0.5003, 0.7145, 0.0004], ["O", 0.4395, 0.49, 0.549], ["O", 0.6445, 0.1218, 0.88], ["O", 0.5638, 0.077, 0.6713], ["O", 0.0264, 0.1422, 0.6836], ["O", 0.306, 0.0032, 0.6857], ["O", 0.416, 0.1478, 0.7409], ["Al", 0.4357, 0.5847, 0.7239], ["Ga", 0.9552, 0.2084, 0.8319], ["Al", 0.3932, 0.6508, 0.8178], ["Al", 0.0986, 0.2856, 0.6691], ["O", 0.2564, 0.2403, 0.6562], ["O", 0.0318, 0.7295, 0.7814], ["O", 0.8187, 0.9224, 0.8987], ["Al", 0.429, 0.3759, 0.5855], ["Al", 0.4486, 0.0374, 0.7077], ["O", 0.0727, 0.2805, 0.8022], ["Al", 0.0765, 0.9057, 0.772], ["O", 0.1391, 0.6876, 0.639], ["Ga", 0.8429, 0.3802, 0.9298], ["Al", 0.5945, 0.2307, 0.656], ["Al", 0.3523, 0.8041, 0.7299], ["Ga", 0.341, 0.3939, 0.5053], ["Ga", 0.1399, 0.6269, 0.4821], ["O", 0.686, 0.4875, 0.8236], ["Ga", 0.7709, 0.8708, 0.7762], ["O", 0.5446, 0.2755, 0.6042], ["O", 0.9626, 0.7439, 0.948], ["Al", 0.8752, 0.881, 0.7014], ["O", 0.5434, 0.8809, 0.885], ["O", 0.2097, 0.4292, 0.8588], ["O", 0.0434, 0.8808, 0.6958], ["O", 0.9546, 0.6459, 0.5907], ["O", 0.8759, 0.5151, 0.8971], ["Al", 0.1746, 0.2097, 0.7666], ["O", 0.8348, 0.8865, 0.5404], ["Al", 0.2165, 0.5424, 0.6276], ["Ga", 0.2521, 0.5625, 0.8942], ["O", 0.1021, 0.1219, 0.986], ["O", 0.349, 0.4476, 0.6263], ["Ga", 0.8225, 0.3015, 0.5203], ["O", 0.481, 0.8968, 0.7307], ["O", 0.5053, 0.3231, 0.6825], ["Al", 0.3604, 0.3569, 0.6726], ["O", 0.139, 0.4486, 0.6642], ["Ga", 0.3623, 0.1231, 0.5465], ["O", 0.8088, 0.2769, 0.8206], ["Ga", 0.2918, 0.0861, 0.6352], ["O", 0.6222, 0.6138, 0.9845], ["O", 0.3408, 0.2891, 0.551], ["O", 0.9082, 0.7216, 0.6769], ["O", 0.3018, 0.2321, 0.8048], ["O", 0.5382, 0.9579, 0.4789], ["Al", 0.065, 0.355, 0.5036], ["Al", 0.4186, 0.7911, 0.9038], ["Ga", 0.9428, 0.552, 0.5428], ["O", 0.0287, 0.4797, 0.4702], ["O", 0.9164, 0.9228, 0.7569], ["O", 0.2274, 0.6179, 0.578], ["O", 0.2066, 0.3296, 0.9412], ["O", 0.1963, 0.1607, 0.8851], ["Al", 0.1787, 0.6727, 0.7691], ["Al", 0.9224, 0.895, 0.9369], ["O", 0.3116, 0.0218, 0.5034], ["O", 0.3975, 0.3616, 0.4524], ["O", 0.4634, 0.3192, 0.8716], ["O", 0.2423, 0.7005, 0.8199], ["O", 0.0246, 0.6841, 0.5182], ["O", 0.4044, 0.7593, 0.5326], ["O", 0.7203, 0.3493, 0.8925], ["O", 0.9264, 0.7573, 0.8576], ["O", 0.3884, 0.86, 0.4358], ["Ga", 0.5352, 0.9057, 0.8272], ["Ga", 0.9712, 0.8433, 0.5179], ["O", 0.3869, 0.6509, 0.8769], ["O", 0.9588, 0.2455, 0.5004], ["Al", 0.436, 0.1494, 0.7918], ["O", 0.5723, 0.2307, 0.8054], ["O", 0.1197, 0.637, 0.4256], ["O", 0.0866, 0.9086, 0.8294], ["O", 0.146, 0.1037, 0.5486], ["Ga", 0.3723, 0.866, 0.4944], ["O", 0.1327, 0.0593, 0.7547], ["O", 0.9658, 0.2882, 0.6351], ["Ga", 0.6304, 0.6214, 0.7914], ["O", 0.7434, 0.1183, 0.525], ["O", 0.8925, 0.8501, 0.4477], ["Al", 0.1014, 0.7187, 0.5863], ["Al", 0.7158, 0.5148, 0.483], ["O", 0.8225, 0.9967, 0.6675], ["Al", 0.8241, 0.3426, 0.621], ["O", 0.4286, 0.0185, 0.8192], ["Al", 0.092, 0.4351, 0.8173], ["O", 0.205, 0.301, 0.4846], ["O", 0.2446, 0.5511, 0.9492], ["O", 0.4203, 0.7108, 0.6906], ["O", 0.5532, 0.2394, 0.9521], ["Al", 0.1718, 0.7919, 0.8541], ["O", 0.7903, 0.4877, 0.634], ["O", 0.0518, 0.4355, 0.5487], ["O", 0.7631, 0.2894, 0.5732], ["O", 0.9799, 0.309, 0.8761], ["O", 0.7918, 0.4364, 0.9771], ["Ga", 0.9648, 0.6504, 0.9002], ["O", 0.6771, 0.0107, 0.9612], ["O", 0.2723, 0.547, 0.5003], ["O", 0.7536, 0.2285, 0.6515], ["Al", 0.8151, 0.424, 0.849], ["Ga", 0.5834, 0.7801, 0.7005], ["O", 0.2703, 0.994, 0.9558], ["O", 0.5875, 0.6226, 0.7361], ["O", 0.6817, 0.974, 0.8088], ["O", 0.8918, 0.0613, 0.8365], ["Ga", 0.8664, 0.6214, 0.6365], ["O", 0.1457, 0.1162, 0.4455], ["O", 0.1492, 0.3113, 0.7249], ["O", 0.6828, 0.0466, 0.5967], ["O", 0.9265, 0.066, 0.5962], ["Al", 0.808, 0.0197, 0.5633], ["O", 0.1609, 0.5058, 0.7764], ["Al", 0.3505, 0.6193, 0.5417], ["O", 0.1461, 0.0154, 0.6317], ["Ga", 0.0858, 0.2595, 0.9153], ["O", 0.8716, 0.9043, 0.988], ["Al", 0.5895, 0.2595, 0.9023], ["O", 0.3937, 0.0617, 0.5957], ["O", 0.0763, 0.8633, 0.5673], ["O", 0.7717, 0.6512, 0.4672], ["O", 0.2234, 0.7754, 0.474], ["O", 0.3896, 0.3951, 0.9852], ["O", 0.5252, 0.745, 0.8135], ["O", 0.631, 0.8312, 0.6508], ["Ga", 0.7095, 0.1396, 0.827], ["Al", 0.1771, 0.4719, 0.7212], ["Al", 0.9209, 0.668, 0.8112], ["O", 0.7475, 0.3539, 0.4695], ["Al", 0.1574, 0.0676, 0.4972], ["O", 0.141, 0.6302, 0.7166], ["O", 0.5654, 0.5258, 0.4711], ["O", 0.2809, 0.868, 0.885], ["Ga", 0.548, 0.3875, 0.8242], ["Al", 0.6711, 0.9785, 0.6463], ["O", 0.4502, 0.7731, 0.9541], ["Ga", 0.2045, 0.003, 0.9059], ["Al", 0.0754, 0.0156, 0.585], ["Ga", 0.1341, 0.0203, 0.6944], ["O", 0.0397, 0.9552, 0.9068], ["O", 0.1231, 0.6665, 0.8857], ["Ga", 0.298, 0.282, 0.859], ["O", 0.4673, 0.5146, 0.8043], ["O", 0.2116, 0.8349, 0.7509], ["O", 0.3539, 0.6662, 0.761], ["O", 0.7749, 0.7104, 0.7956], ["Ga", 0.6635, 0.9768, 0.9074], ["O", 0.044, 0.9605, 0.4855], ["O", 0.7293, 0.8408, 0.7237], ["O", 0.632, 0.145, 0.4458], ["O", 0.5264, 0.1553, 0.5316], ["Al", 0.948, 0.9287, 0.8593], ["Al", 0.9008, 0.1331, 0.6485], ["O", 0.956, 0.2713, 0.9522], ["Al", 0.6352, 0.1838, 0.5707], ["O", 0.9453, 0.5096, 0.8221], ["Al", 0.0692, 0.7287, 0.6842], ["Al", 0.6147, 0.0868, 0.4945], ["O", 0.8026, 0.485, 0.5271], ["O", 0.3369, 0.4681, 0.7112]]}, "definitions": "The barrier for holes is the channel's valence edge less the insulator's, and that for electrons is the insulator's conduction edge less the channel's. By our own rule, the glass's valence edge passes over one filled level for every 20 anions, which in oxides usually puts it 0.2 to 0.7 eV under the highest, and with nitrogen can put it further. Its conduction edge passes over up to as many empty levels that are spread over fewer than ten atoms.", "run_times": ["r²SCAN and HSE06 on the channel's crystal in our DFT code (8 atoms): 227 s on 16 vCPUs (AMD EPYC).", "melt, quench and vibrations of the glass with PET-MAD, 6 runs (125 atoms): 2,132 to 4,314 s each on 4 vCPUs (AMD EPYC).", "r²SCAN relaxation of the glass in our DFT code, 6 runs (125 atoms): 94 to 353 s each on 16 vCPUs (AMD EPYC, Intel Xeon).", "levels of the glass in our DFT code, once with HSE06 and twice with dielectric-dependent PBE0, 6 runs (125 atoms): 272 to 484 s each on 16 vCPUs (AMD EPYC, Intel Xeon).", "melt and quench of the insulator on the channel with PET-MAD, 10 runs (254 atoms): 808 to 1,592 s each on 16 vCPUs (AMD EPYC, Intel Xeon).", "r²SCAN relaxation of the stack in our DFT code, 10 runs (254 atoms): 238 to 955 s each on 16 vCPUs (AMD EPYC, Intel Xeon)."]}